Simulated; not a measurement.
{"formula": "MgGa2GeO6", "space_group": "C2/c", "property": "dielectric response", "method": {"name": "r²SCAN perturbation theory, at 0 K", "program": "dft", "known_error": "In our tests against measurements, in r²SCAN, electronic permittivities of main-group and closed-shell compounds were typically 4% too high (65 crystals), and static ones under 20 were 4% off (85, mostly measured at room temperature)."}, "notes": ["The indices and the reflectance, at normal incidence, hold well below the gap and above the vibrations, and the polarisability is by Clausius and Mossotti's relation. A single permittivity is a mean over directions, and the single index and the reflectance follow from the mean electronic permittivity. The principal indices are listed lowest first, and the birefringence is their spread.", "Tensors have x along a and y in the plane of a and b, and a Born tensor is that of the atom at its site's listed position, with a row for each direction of the field. An element's sites are numbered in the structure's order.", "The listed frequencies are harmonic, at Γ and transverse, with each degenerate set given once. Stability away from Γ wasn't calculated.", "The remaining notes are on the crystal's structure and ground state.", "The gap in r²SCAN is typically 20 to 30% too narrow, by our tests."], "structure": {"cell": {"a": 9.076, "b": 10.339, "c": 5.5, "beta": 114.21}, "sites": [["Mg", "4e", 0, 0.0986, 0.25], ["Ga", "8f", 0.1383, 0.4182, 0.1787], ["Ge", "4e", 0, 0.8155, 0.25], ["O", "8f", 0.1076, 0.2434, 0.0726], ["O", "8f", 0.1174, 0.4293, 0.4961], ["O", "8f", 0.1234, 0.0747, 0.6673]], "relaxed_in": "r²SCAN", "starting_structure": "a calculated one from the Alexandria database"}, "values": {"static_permittivity": 11.8, "electronic_permittivity": 3.28, "ionic_permittivity": 8.52, "refractive_index": 1.81, "principal_refractive_indices": [1.803, 1.809, 1.819], "birefringence": 0.016, "reflectance_below_the_gap": 0.083, "electronic_polarisability_Å3_per_formula_unit": 12.1, "static_permittivity_tensor": [[20.1, 0, 2.99], [0, 8.04, 0], [2.99, 0, 7.28]], "electronic_permittivity_tensor": [[3.27, 0, -0.01], [0, 3.25, 0], [-0.01, 0, 3.31]], "born_charges_e": [{"site": "Mg", "mean": 2.18, "tensor": [[1.91, 0, -0.12], [0, 2.3, 0], [-0.16, 0, 2.33]]}, {"site": "Ga", "mean": 2.93, "tensor": [[3.33, 0.07, 0.22], [-0.35, 2.7, -0.02], [0.01, 0.07, 2.76]]}, {"site": "Ge", "mean": 3.17, "tensor": [[3.11, 0, -0.29], [0, 3.19, 0], [0.1, 0, 3.21]]}, {"site": "O1", "mean": -1.79, "tensor": [[-1.35, -0.1, -0.04], [-0.14, -2.15, -0.62], [0, -0.48, -1.87]]}, {"site": "O2", "mean": -1.88, "tensor": [[-2.03, 0.11, 0.1], [0.04, -1.57, -0.37], [0.25, -0.37, -2.05]]}, {"site": "O3", "mean": -1.93, "tensor": [[-2.47, 0.33, -0.07], [0.38, -1.73, -0.09], [-0.23, -0.06, -1.61]]}], "infrared_active_frequencies_cm-1": [110, 138, 145, 154, 205, 208, 239, 242, 271, 289, 302, 315, 319, 369, 404, 405, 436, 454, 474, 517, 532, 681, 695, 724, 791, 811, 823], "permittivity_that_each_adds": [3.21, 0.03, 0.02, 0.03, 0.01, 0.88, 0.56, 0.02, 0.04, 1.29, 0.2, 0.37, 0.09, 0.03, 0.38, 0.15, 0.2, 0.05, 0.15, 0.12, 0.04, 0.19, 0.22, 0.14, 0.0, 0.02, 0.06], "other_optical_frequencies_cm-1": [89, 111, 136, 137, 170, 192, 197, 204, 228, 260, 264, 268, 298, 344, 349, 384, 391, 423, 443, 446, 496, 507, 539, 565, 679, 713, 755, 767, 816, 818], "highest_polar_longitudinal_frequency_cm-1": 870}, "ground_state": {"method": "r²SCAN", "program": "dft", "energy_above_hull_meV_per_atom": 126, "magnetic_order": "none"}, "notes_on_the_results": {"notes": ["Of the 8.52 that the ions add to the mean permittivity, 3.21 comes from the vibration at 110 cm⁻¹ (kinetic energy 55% Mg, 24% O and 12% Ge), 1.29 from that at 289 cm⁻¹ (66% O and 23% Ge) and 0.88 from that at 208 cm⁻¹ (67% O and 26% Ga). The polar vibrations' mean frequency, weighted by what each adds and taken over inverse squares, is 161 cm⁻¹.", "The lowest optical vibration's kinetic energy is 41% O, 34% Ge and 17% Ga, and the highest one's 86% O and 14% Ge.", "The structure's symmetry forbids piezoelectricity."]}, "run_times": {"this_property": ["r²SCAN DFPT Γ-point phonons, permittivity and Born charges with their ground state (20 atoms, 75 k-points, further k-points of its own for the field's response): 75 s on 16 vCPUs (Intel Xeon)."]}}